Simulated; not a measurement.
{"formula": "BaZn3ScGaO7", "space_group": "P6_3mc", "property": "Pockels effect", "method": {"name": "r²SCAN perturbation theory for χ⁽²⁾, the Raman tensors, the Born charges and the vibrations at Γ, in a clamped cell at 0 K and at low optical frequency", "program": "The DFT code, with our own scripts for combining those by Veithen, Gonze and Ghosez's formula", "known_error": "The error of these figures isn't known, since our tests against measurement counted no such run."}, "notes": ["r²SCAN can make the gap of an oxide of Zn far too narrow and the electrons' response too large, as in our tests it made ZnO's d₃₃ three times what Zu et al. (arXiv:2304.14532) measured.", "The remaining notes are on the crystal's structure and ground state.", "The gap in r²SCAN is typically 20 to 30% too narrow, by our tests."], "structure": {"cell": {"a": 6.202, "c": 10.073}, "sites": [["Ba", "2b", "1/3", "2/3", 0], ["Zn", "6c", 0.1728, 0.8272, 0.3207], ["Sc", "2b", "1/3", "2/3", 0.6404], ["Ga", "2a", 0, 0, 0.0717], ["O", "2a", 0, 0, 0.2556], ["O", "6c", 0.1643, 0.8357, 0.5156], ["O", "6c", 0.4916, 0.5084, 0.757]], "relaxed_in": "r²SCAN", "starting_structure": "a calculated one from the Materials Project"}, "values": {"largest_r_pm_per_V": null, "largest_n3r_pm_per_V": null, "largest_n3r_over_the_permittivity_along_the_field_pm_per_V": null}, "ground_state": {"method": "r²SCAN", "program": "dft", "energy_above_hull_meV_per_atom": 0, "magnetic_order": "none"}, "notes_on_the_results": {"notes": ["This run failed a check, so its figures are only in these notes, as calculated, and aren't given as values. A polar vibration, at 21 cm⁻¹, is too near zero to tell whether the crystal would distort, since for such a vibration a real frequency under 31 cm⁻¹ can't be told from an imaginary one. That vibration's kinetic energy is 90% O. The polar vibrations' springs are so weak, above all that of the one at 21 cm⁻¹, that an error of 0.06 eV/Å² in the force constants could change the result by more than a quarter.", "The electrons' response keeps r²SCAN's own gap, which is about 3.0 eV on its k-mesh, though a mesh can miss the band edges. The cell is clamped, as above its acoustic resonances, so the part that a piezoelectric strain adds is left out.", "r in pm/V, with its electrons' and its ions' parts in brackets, and x along a and z along c: r₅₁ = −1.74 (−0.37, −1.37), r₃₃ = +1.51 (+0.68, +0.83), r₁₃ = +0.43 (−0.37, +0.79), and symmetry gives the rest.", "The largest coefficient for any polarisation of the light and direction of the field is 2.01 pm/V, for light polarised at θ = 39° from z, at any φ, and a field at θ = 58° and at the light's φ plus 180°. The clamped permittivity along that field is 30.1.", "Of that coefficient, taken as positive, the electrons give +0.44 pm/V and the ions +1.57. The ions' largest part comes from the vibration at 21 cm⁻¹ (+1.48 pm/V, with its kinetic energy 90% on O). With the force constants stiffer by an assumed error of 0.06 eV/Å², the largest r would be about 1.01 pm/V. With them as much softer, it could change far more.", "The electrons' refractive index n at low frequency is 1.985 for light polarised across c and 1.980 along it. A field E changes the refractive index n by −n³rE/2.", "The product n³r reaches 15.7 pm/V, for about the same light and field as r.", "The ratio of n³r to the clamped permittivity along the field reaches 0.54 pm/V, for light polarised at θ = 42° from z, at any φ, and a field at θ = 72° and at the light's φ plus 180°. There n is 1.983, the clamped permittivity is 28.1, and r is 1.96 pm/V, of which the electrons give +0.41 pm/V and the ions +1.55. The ions' largest part comes from the vibration at 21 cm⁻¹ (+1.68 pm/V, with its kinetic energy 90% on O). With the force constants stiffer by an assumed error of 0.06 eV/Å², the r in the largest n³r over the permittivity would be about 0.82 pm/V. With them as much softer, it could change far more."]}, "run_times": {"this_property": ["r²SCAN DFPT Raman tensors and χ⁽²⁾ with their ground state (26 atoms, 48 k-points, further k-points of its own for the field's response): 3.3 min on 16 vCPUs (Intel Xeon).", "r²SCAN DFPT Γ-point phonons, permittivity and Born charges with their ground state (26 atoms, 75 k-points, further k-points of its own for the field's response): 2.0 min on 16 vCPUs (AMD EPYC).", "Together these used 85 vCPU-minutes."]}}